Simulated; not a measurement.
{"formula": "Y3Ir2Ag", "space_group": "P4/mmm", "property": "Mössbauer parameters", "of": {"nucleus": "193Ir"}, "method": {"name": "r²SCAN", "program": "our DFT code", "known_error": "In our tests its isomer shifts missed 7 measured ones by 0.12 mm/s on average, of a range of 2.5, but none was in an alloy."}, "notes": ["The parameters are for atoms at rest. They are calculated with harder PAW data than usual. Velocities are for the γ ray of 73 keV. The splitting has the sign of eQVzz, for the ground level's tabulated quadrupole moment Q of +751 mb (Stone, IAEA, INDC(NDS)-0833, 2021).", "The hyperfine field rests on the calculated magnetic order, leaves out its orbital and dipolar parts, which can be as large, and isn't given as a value. It has hardly been tested at this nucleus, and may be several times off.", "The isomer shift is against Ir metal, from the density at the nucleus by a straight line that is fitted to the measured shifts of 7 sites. So few sites make the known error itself unsure, and five of them are complex ions, which we calculated in salts of our own choice. We have compared this nucleus's splitting with measurement in only one oxide, where they agreed.", "Spin–orbit coupling is left out, which can move the gradients at and beside Ir. In our tests it moved some heavy elements' by next to nothing, and Bi's in Bi₂Se₃ by over half.", "The gradients are those of the magnetic state, whose order, uneven filling of the orbitals or slight distortion can give a site a gradient or an asymmetry that the structure's symmetry forbids.", "In our repeats, our DFT code's and VASP's largest splittings of this nucleus differed by over a quarter in 8 of 34 crystals."], "caution": "The crystal's structure or ground state is in some doubt; see the notes after the results.", "structure": {"cell": {"a": 3.424, "c": 10.873}, "sites": [["Y", "1a", 0, 0, 0], ["Y", "2g", 0, 0, 0.3138], ["Ir", "2h", 0.5, 0.5, 0.1615], ["Ag", "1d", 0.5, 0.5, 0.5]], "relaxed_in": "r²SCAN", "starting_structure": "a calculated one from the Alexandria database"}, "values": {"sites": {"Ir": {"isomer_shift_mm_per_s": 1.57, "contact_hyperfine_field_T": null}}}, "ground_state": {"method": "r²SCAN", "program": "our DFT code", "energy_above_hull_meV_per_atom": 12, "magnetic_order": "antiferromagnetic", "kind_of_order_is_decided_in_this_method": false}, "notes_on_the_results": {"notes": ["At Ir, a coarser mesh of k-points changes the quadrupole splitting by 0.03 mm/s.", "At Ir the calculation gives a contact hyperfine field of size 75.0 T.", "By Löwdin's projections, Ir's d orbitals hold 8.14 electrons, and dxy + dx²−y² − (dxz + dyz)/2 − dz² is −0.04, with z along the axis of Vzz. These counts move charge from anions to cations, so they compare only between sites with like neighbours, and to about 0.03 electron. A positive imbalance makes Vzz more positive, but uneven p orbitals, which aren't counted, often outweigh it.", "The remaining notes are on the crystal's structure and ground state.", "The magnetic order is undecided, since the lowest states are too close to rank with confidence. DFT often gives a metal weak moments that the real one lacks, so this one's may not be real."]}, "run_times": {"this_property": ["Our DFT code, r²SCAN single point with electric field gradients, 2 runs (6 atoms, spin-polarised, 800 eV cutoff): 3.1 min (1,352 k-points) and 6.5 min (3,240 k-points) on 16 vCPUs (AMD EPYC).", "Our DFT code, r²SCAN single point (6 atoms, 726 k-points, spin-polarised): 1.8 min on 4 vCPUs (AMD EPYC).", "Together these used 2.7 vCPU-hours."]}}